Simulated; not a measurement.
{"formula": "Mg2Zn3Ga", "space_group": "Fmmm", "property": "relaxed structure and formation energy", "method": {"name": "r²SCAN", "program": "dft", "known_error": "On alloys and other crystals with few anions or none in our tests, it missed measured formation enthalpies by 0.05 eV per atom and volumes by 1.5% on average. Its competing phases and elements may have used any of our builds. Put on one zero, their energies agreed within 0.13 meV per atom in nine of ten, but about one magnetic run in fifty ended in another state."}, "notes": ["A learned potential took the relaxation's first steps, and DFT finished it. No distortion of lower symmetry was looked for, except any that an order of spins or orbitals brings, so the crystal may be unstable against one.", "The hull is built from a list of measured and predicted phases of these elements, in the same method. Most of those were relaxed by a learned potential and then loosely by DFT, which in a few left the potential's cell as it was.", "The states at the Fermi level are averaged over about 0.1 eV.", "A label such as Mg1 counts that element's sites, in the structure's order.", "The formation energy is relative to hcp Mg, hcp Zn and α-Ga."], "structure": {"cell": {"a": 6.271, "b": 8.663, "c": 14.977}, "sites": [["Mg", "8f", 0.25, 0.25, 0.25], ["Mg", "8g", 0.248, 0, 0], ["Zn", "8i", 0, 0, 0.1659], ["Zn", "16m", 0, 0.2488, 0.0827], ["Ga", "8i", 0, 0, 0.3338]], "relaxed_in": "r²SCAN", "before_relaxation": {"source": "a calculated one from the Alexandria database", "space_group": "Fmmm", "cell": {"a": 6.272, "b": 8.693, "c": 15.494}, "sites": [["Mg", "8f", 0.25, 0.25, 0.25], ["Mg", "8g", 0.248, 0, 0], ["Zn", "8i", 0, 0, 0.1663], ["Zn", "16m", 0, 0.2488, 0.0818], ["Ga", "8i", 0, 0, 0.3327]]}}, "values": {"formation_energy_eV_per_atom": -0.102, "energy_above_hull_meV_per_atom": 59, "cohesive_energy_eV_per_atom": 1.88, "band_gap_eV": 0.0, "states_at_fermi_level_per_eV_per_atom": 0.29, "unenhanced_sommerfeld_coefficient_mJ_per_K2_per_mol_of_atoms": 0.69, "density_g_per_cm3": 5.13, "volume_Å3_per_atom": 16.95, "magnetic_order": "none", "dimensions_of_bonding": 3, "is_polar": false, "nearest_neighbours_Å": {"Zn–Zn": 2.48, "Zn–Ga": 2.51, "Mg–Zn": 2.93, "Mg–Ga": 2.95}, "neighbours": {"Mg1": "4 Ga at 2.95 Å, 8 Zn at 2.96 Å and 2 Mg at 3.14 Å", "Mg2": "10 Zn (6 at 2.93 and 4 at 2.96 Å), 2 Ga at 2.95 Å and 2 Mg at 3.11 and 3.16 Å", "Zn1": "2 Zn at 2.49 Å, 3 Ga (1 at 2.52 and 2 at 3.14 Å) and 6 Mg (2 at 2.93 and 4 at 2.96 Å)", "Zn2": "4 Zn (1 at 2.48, 1 at 2.49 and 2 at 3.14 Å), 1 Ga at 2.51 Å and 6 Mg (2 at 2.93 and 4 at 2.96 Å)", "Ga": "5 Zn (2 at 2.51, 1 at 2.52 and 2 at 3.14 Å) and 6 Mg at 2.95 Å"}, "lowest_mixture_of_other_formulas": [{"formula": "MgZn2", "space_group": "P6_3/mmc", "share_of_atoms": 0.75, "formation_energy_eV_per_atom": -0.165, "structure_is_from": "the Materials Project"}, {"formula": "MgGa2", "space_group": "P6_3/mmc", "share_of_atoms": 0.25, "formation_energy_eV_per_atom": -0.149, "structure_is_from": "the Materials Project"}], "energy_above_that_mixture_meV_per_atom": 59}, "notes_on_the_results": {"notes": ["Another structure of this formula, one built by analogy with a form of Ca₂Zn₃Ga, in space group Cm, lies 13 meV per atom below the crystal. That structure has a formation energy of −0.115 eV per atom and 17.2 Å³ per atom, and is listed with 6 atoms in its primitive cell. On its own mesh of k-points, that structure's gap is zero in r²SCAN.", "No lower state came from starting with parallel spins."]}, "run_times": {"relaxation_and_ground_state": ["The learned potential PET-MAD, first guess at the structure, which DFT may not use (12 atoms): 15 s on 4 vCPUs (AMD EPYC).", "r²SCAN single point, 4 runs (12 atoms): from 12 s (189 k-points, light settings) to 22 s (189 k-points, spin-polarised, light settings) on 4 vCPUs (Intel Xeon), summing to 71 s.", "r²SCAN single point (12 atoms, 504 k-points): 16 s on 16 vCPUs (Intel Xeon).", "r²SCAN relaxation (12 atoms, 192 k-points, 5 steps): 9 s on 16 vCPUs (Intel Xeon).", "r²SCAN single point with band energies (12 atoms, 240 k-points, bands at 195 k-points): 16 s on 16 vCPUs (Intel Xeon).", "Together these used 17 vCPU-minutes."]}}